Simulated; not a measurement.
{"formula": "SrTcO3", "space_group": "Imma", "property": "band gap", "method": {"name": "HSE06, without phonons or spin–orbit coupling", "program": "dft", "known_error": "In our one test on a magnet of a 4d or 5d metal HSE06's gap was about 2 eV wider than the measured one, and in 44 magnetic insulators of 3d metals it missed by 0.7 eV on average."}, "notes": ["Excitations within a partly filled d shell can absorb light far below this gap.", "Coordinates of k are in the reciprocal axes of the conventional cell.", "The remaining notes are on the crystal's structure and ground state.", "r²SCAN can choose the wrong magnetic order, or give one to a crystal that really has none."], "structure": {"cell": {"a": 5.577, "b": 7.88, "c": 5.632}, "sites": [["Sr", "4e", 0, 0.25, 0.497], ["Tc", "4a", 0, 0, 0], ["O", "4e", 0, 0.25, 0.9459], ["O", "8g", 0.25, 0.0284, 0.25]], "relaxed_in": "r²SCAN", "starting_structure": "a calculated one from the Materials Project"}, "values": {"band_gap_eV": 2.63, "gap_type": "indirect", "valence_top_at": "zone-boundary point k = (0.5, 0, 0.5)", "conduction_bottom_at": "Γ", "least_direct_gap_eV": 2.67, "least_direct_gap_at": "zone-boundary point k = (0.5, 0, 0.5)"}, "ground_state": {"method": "r²SCAN", "program": "dft", "energy_above_hull_meV_per_atom": 0, "band_gap_eV": 1.38, "magnetic_order": "antiferromagnetic"}, "run_times": {"this_property": ["HSE06 single point with band energies (10 atoms, 4×4×4 k-mesh, bands at 4 k-points, spin-polarised): 21 s on 16 vCPUs (AMD EPYC)."]}}